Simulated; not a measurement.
{"formula": "La2PH2I", "space_group": "P-3m1", "property": "spin–orbit splittings at the band edges", "method": {"name": "r²SCAN with spin–orbit coupling", "program": "dft", "known_error": "In our tests on 11 semiconductors with no atom heavier than tellurium, r²SCAN's split-off energies were typically 5% under the measured ones (in Carrier and Wei, arXiv:cond-mat/0403409), while its gaps are usually too narrow, and its spin splittings have had only one test against measurement (Sakano et al., arXiv:1205.3005)."}, "notes": ["The bands, and so the gap, were made self-consistent with spin–orbit coupling, with no atom moved.", "The crystal has an inversion, which with time reversal keeps every level twofold, so no band's spins are split.", "The remaining notes are on the crystal's structure and ground state.", "The gap in r²SCAN is typically 20 to 30% too narrow, by our tests."], "structure": {"cell": {"a": 4.159, "c": 8.663}, "sites": [["La", "2d", "1/3", "2/3", 0.2056], ["P", "1a", 0, 0, 0], ["H", "2d", "1/3", "2/3", 0.7621], ["I", "1b", 0, 0, 0.5]], "relaxed_in": "r²SCAN", "starting_structure": "a calculated one from the Alexandria database"}, "values": {"r²SCAN_gap_without_the_coupling_eV": 1.6, "r²SCAN_gap_with_the_coupling_eV": 1.6, "valence_top_at": "Γ", "conduction_bottom_at": "M", "valence_spin_splitting_meV": 0, "valence_spin_splitting_coefficient_α_eV_Å": 0, "conduction_spin_splitting_meV": 0, "conduction_spin_splitting_coefficient_α_eV_Å": 0}, "ground_state": {"method": "r²SCAN", "program": "dft", "energy_above_hull_meV_per_atom": 2, "magnetic_order": "none"}, "notes_on_the_results": {"notes": ["Without the coupling, neither edge is a threefold level that lies clear of the other bands, so no split-off energy is given."]}, "run_times": {"this_property": ["r²SCAN+SOC single point with band energies (6 atoms, 72 k-points, with a search for the band edges over many further k-points): 7 s on 16 vCPUs (Intel Xeon)."]}}